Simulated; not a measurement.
{"series": "Ne through sheets with no defect", "what_changes": "the sheet", "about": "These values are gathered from the members' own records, and the series may have further members that aren't given here. A pair of members is compared in the methods that have both. The methods disagree on it if two put it in opposite orders, each by more than any stated margin, and it's otherwise too close to tell if one is within that margin. Signs are counted likewise. A percentage is null where the mean size is within the margin. Agreement between methods doesn't show that they're right.", "quantities": [{"quantity": "the highest saddle on the lowest way through that was found, over the free gas and the empty sheet (negative where it's no barrier to a molecule that comes from the gas), in eV", "methods_and_checks": ["Plane-wave PAW DFT in VASP 6.6.1, on a neutral, free-standing sheet. r²SCAN+rVV10 (in TaS₂ and NbS₂, rev-vdW-DF2) relaxed the minima and paths, which the learned potential PET-MAD-S 1.6 proposed, and the other functionals are single points at its structures. Energies are static, with no zero-point terms. This kind missed four of its five marks against measurements, in r²SCAN+rVV10, one of them only for want of two rates. The barriers out of bilayer silica's cage for Ar, Kr and Xe are 1% under, 11% over and 22% over those that we infer from release temperatures on Ru (Zhong et al., Adv. Funct. Mater. 29, 1806583), so their rise from Ar to Xe is 57% too steep. Ten wells on graphene are 19% deeper in all than values scaled from graphite's, and neon's twice as deep. Three wells' heights are within 4%. Of twelve measured limits on rates through perfect sheets, ten are met, and for two we have no rate. We found no measured barrier for a known vacancy, boundary or hole, so those are unchecked. The search can miss a lower path or minimum. Eight random cases were searched again, harder and from another seed: seven gave the same within 2 meV, and one a top 16% higher. In cells 1.8 times as large, three cases on graphene and h-BN had tops and wells within 7%. The other functionals are at the main one's lattice constant, so part of their spread is strain. In graphene and h-BN, RPBE gains about 0.8 eV for each Å by which the sheet's bonds lengthen in all, which can be most of a low barrier, and rev-vdW-DF2 a third of that. On the chalcogenides that turns the relaxations' noise into up to 0.01 eV, or all of helium's well. "], "members": [{"member": "graphene", "r²SCAN+rVV10": 15.58, "HSE06+D3(BJ)": 16.29, "rev-vdW-DF2": 15.1, "RPBE+D3(0)": 15.06}, {"member": "hexagonal bilayer SiO₂", "r²SCAN+rVV10": 0.107, "HSE06+D3(BJ)": 0.271, "rev-vdW-DF2": 0.254, "RPBE+D3(0)": 0.326}, {"member": "monolayer 1H-MoSe₂", "r²SCAN+rVV10": 6.87, "HSE06+D3(BJ)": 7.23, "rev-vdW-DF2": 6.83, "RPBE+D3(0)": 7.28}, {"member": "monolayer 1H-MoS₂", "r²SCAN+rVV10": 8.08, "HSE06+D3(BJ)": 8.51, "rev-vdW-DF2": 8.06, "RPBE+D3(0)": 8.57}, {"member": "monolayer 1H-MoTe₂", "r²SCAN+rVV10": 5.48, "HSE06+D3(BJ)": 5.75, "rev-vdW-DF2": 5.42, "RPBE+D3(0)": 5.77}, {"member": "monolayer 1H-TaS₂", "rev-vdW-DF2": 5.44, "optB86b-vdW": 5.4, "RPBE+D3(0)": 5.94}, {"member": "monolayer 1H-WSe₂", "r²SCAN+rVV10": 7.58, "HSE06+D3(BJ)": 7.95, "rev-vdW-DF2": 7.48, "RPBE+D3(0)": 7.96}, {"member": "monolayer 1H-WS₂", "r²SCAN+rVV10": 8.91, "HSE06+D3(BJ)": 9.34, "rev-vdW-DF2": 8.85, "RPBE+D3(0)": 9.41}, {"member": "monolayer 1T-HfS₂", "note": "The finer k-mesh moved r²SCAN+rVV10's top by 0.34 eV (8%), so it probably depends on the cell's size too.", "r²SCAN+rVV10": 4.22, "HSE06+D3(BJ)": 4.42, "rev-vdW-DF2": 4.06, "RPBE+D3(0)": 4.26}, {"member": "monolayer 1T-PtSe₂", "note": "The finer k-mesh moved r²SCAN+rVV10's top by 0.34 eV (6%), so it probably depends on the cell's size too.", "r²SCAN+rVV10": 5.59, "HSE06+D3(BJ)": 6.1, "rev-vdW-DF2": 5.38, "RPBE+D3(0)": 5.71}, {"member": "monolayer InSe", "r²SCAN+rVV10": 2.26, "HSE06+D3(BJ)": 2.43, "rev-vdW-DF2": 2.35, "RPBE+D3(0)": 2.61}, {"member": "monolayer h-BN", "r²SCAN+rVV10": 11.99, "HSE06+D3(BJ)": 12.42, "rev-vdW-DF2": 11.64, "RPBE+D3(0)": 11.53}], "agreement": {"margin": 0.05, "all methods": {"on_each_member's_sign": {"agree": 12, "disagree": 0}, "on_each_pair's_order": {"agree": 64, "disagree": 1, "too_close_to_tell": 1}}, "RPBE+D3(0) against rev-vdW-DF2": {"on_each_member's_sign": {"agree": 12, "disagree": 0}, "on_each_pair's_order": {"agree": 64, "disagree": 0, "too_close_to_tell": 2}, "mean_difference": 0.297, "mean_absolute_difference_as_percent_of_the_mean_size": 4.8, "mean_absolute_difference_in_changes_between_members_as_percent_of_their_mean_size": 5.7}, "r²SCAN+rVV10 against rev-vdW-DF2": {"on_each_member's_sign": {"agree": 11, "disagree": 0}, "on_each_pair's_order": {"agree": 54, "disagree": 0, "too_close_to_tell": 1}, "mean_difference": 0.113, "mean_absolute_difference_as_percent_of_the_mean_size": 2.3, "mean_absolute_difference_in_changes_between_members_as_percent_of_their_mean_size": 4.3}, "HSE06+D3(BJ) against rev-vdW-DF2": {"on_each_member's_sign": {"agree": 11, "disagree": 0}, "on_each_pair's_order": {"agree": 54, "disagree": 0, "too_close_to_tell": 1}, "mean_difference": 0.481, "mean_absolute_difference_as_percent_of_the_mean_size": 7.0, "mean_absolute_difference_in_changes_between_members_as_percent_of_their_mean_size": 7.6}}}, {"quantity": "the lowest unbonded minimum that was found at the opening before any hump of the way through, from above, over the free gas and the empty sheet (negative where it binds), in eV", "methods_and_checks": ["Plane-wave PAW DFT in VASP 6.6.1, on a neutral, free-standing sheet. r²SCAN+rVV10 (in TaS₂ and NbS₂, rev-vdW-DF2) relaxed the minima and paths, which the learned potential PET-MAD-S 1.6 proposed, and the other functionals are single points at its structures. Energies are static, with no zero-point terms. This kind missed four of its five marks against measurements, in r²SCAN+rVV10, one of them only for want of two rates. The barriers out of bilayer silica's cage for Ar, Kr and Xe are 1% under, 11% over and 22% over those that we infer from release temperatures on Ru (Zhong et al., Adv. Funct. Mater. 29, 1806583), so their rise from Ar to Xe is 57% too steep. Ten wells on graphene are 19% deeper in all than values scaled from graphite's, and neon's twice as deep. Three wells' heights are within 4%. Of twelve measured limits on rates through perfect sheets, ten are met, and for two we have no rate. We found no measured barrier for a known vacancy, boundary or hole, so those are unchecked. The search can miss a lower path or minimum. Eight random cases were searched again, harder and from another seed: seven gave the same within 2 meV, and one a top 16% higher. In cells 1.8 times as large, three cases on graphene and h-BN had tops and wells within 7%. The other functionals are at the main one's lattice constant, so part of their spread is strain. In graphene and h-BN, RPBE gains about 0.8 eV for each Å by which the sheet's bonds lengthen in all, which can be most of a low barrier, and rev-vdW-DF2 a third of that. On the chalcogenides that turns the relaxations' noise into up to 0.01 eV, or all of helium's well. "], "members": [{"member": "graphene", "r²SCAN+rVV10": -0.059, "HSE06+D3(BJ)": -0.03, "rev-vdW-DF2": -0.038, "RPBE+D3(0)": -0.034}, {"member": "hexagonal bilayer SiO₂", "r²SCAN+rVV10": -0.086, "HSE06+D3(BJ)": -0.036, "rev-vdW-DF2": -0.042, "RPBE+D3(0)": -0.036}, {"member": "monolayer 1H-MoSe₂", "r²SCAN+rVV10": -0.051, "HSE06+D3(BJ)": -0.043, "rev-vdW-DF2": -0.034, "RPBE+D3(0)": -0.038}, {"member": "monolayer 1H-MoS₂", "r²SCAN+rVV10": -0.054, "HSE06+D3(BJ)": -0.047, "rev-vdW-DF2": -0.037, "RPBE+D3(0)": -0.038}, {"member": "monolayer 1H-MoTe₂", "r²SCAN+rVV10": -0.049, "HSE06+D3(BJ)": -0.037, "rev-vdW-DF2": -0.038, "RPBE+D3(0)": -0.046}, {"member": "monolayer 1H-TaS₂", "rev-vdW-DF2": -0.041, "optB86b-vdW": -0.063, "RPBE+D3(0)": -0.048}, {"member": "monolayer 1H-WSe₂", "r²SCAN+rVV10": -0.053, "HSE06+D3(BJ)": -0.032, "rev-vdW-DF2": -0.049, "RPBE+D3(0)": -0.06}, {"member": "monolayer 1H-WS₂", "r²SCAN+rVV10": -0.054, "HSE06+D3(BJ)": -0.038, "rev-vdW-DF2": -0.046, "RPBE+D3(0)": -0.053}, {"member": "monolayer 1T-HfS₂", "r²SCAN+rVV10": -0.051, "HSE06+D3(BJ)": -0.039, "rev-vdW-DF2": -0.036, "RPBE+D3(0)": -0.038}, {"member": "monolayer 1T-PtSe₂", "r²SCAN+rVV10": -0.05, "HSE06+D3(BJ)": -0.042, "rev-vdW-DF2": -0.03, "RPBE+D3(0)": -0.034}, {"member": "monolayer InSe", "r²SCAN+rVV10": -0.052, "HSE06+D3(BJ)": -0.048, "rev-vdW-DF2": -0.025, "RPBE+D3(0)": -0.025}, {"member": "monolayer h-BN", "r²SCAN+rVV10": -0.057, "HSE06+D3(BJ)": -0.029, "rev-vdW-DF2": -0.036, "RPBE+D3(0)": -0.034}], "agreement": {"margin": 0.02, "all methods": {"on_each_member's_sign": {"agree": 12, "disagree": 0}, "on_each_pair's_order": {"agree": 0, "disagree": 1, "too_close_to_tell": 65}}, "RPBE+D3(0) against rev-vdW-DF2": {"on_each_member's_sign": {"agree": 12, "disagree": 0}, "on_each_pair's_order": {"agree": 2, "disagree": 0, "too_close_to_tell": 64}, "mean_difference": -0.00267, "mean_absolute_difference_as_percent_of_the_mean_size": 12.4, "mean_absolute_difference_in_changes_between_members_as_percent_of_their_mean_size": null}, "r²SCAN+rVV10 against rev-vdW-DF2": {"on_each_member's_sign": {"agree": 11, "disagree": 0}, "on_each_pair's_order": {"agree": 0, "disagree": 0, "too_close_to_tell": 55}, "mean_difference": -0.0186, "mean_absolute_difference_as_percent_of_the_mean_size": 49.9, "mean_absolute_difference_in_changes_between_members_as_percent_of_their_mean_size": null}, "HSE06+D3(BJ) against rev-vdW-DF2": {"on_each_member's_sign": {"agree": 11, "disagree": 0}, "on_each_pair's_order": {"agree": 0, "disagree": 0, "too_close_to_tell": 55}, "mean_difference": -0.000909, "mean_absolute_difference_as_percent_of_the_mean_size": 25.3, "mean_absolute_difference_in_changes_between_members_as_percent_of_their_mean_size": null}}}]}